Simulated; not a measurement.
{"title": "B in place of Ga, by its depth in H-covered GaN(0001)", "sort": "surface segregation", "process": "epitaxy on GaN from the vapour, or its doping, pretreatment or contamination", "equation": "B (deep) + Ga (shallow) → B (shallow) + Ga (deep)", "surface": "H-covered GaN(0001): the face that ends in Ga. Three top atoms in four bear H.", "series": [{"series": "surface segregation, as the dopant changes (its sublattice: cation sites; crystal: GaN; face: (0001); cover: H; with one top atom in four uncovered)", "what_changes": "the dopant", "here": "B"}, {"series": "surface segregation, as the crystal changes (dopant: B; its sublattice: cation sites; face: (0001); cover: H; with one top atom in four uncovered)", "what_changes": "the crystal", "here": "GaN"}, {"series": "surface segregation, as the face changes (dopant: B; its sublattice: cation sites; crystal: GaN; cover: H)", "what_changes": "the face", "here": "(0001), with one top atom in four uncovered"}], "method": {"slab": "The slab has 10 atomic layers, and was built at the bulk's r²SCAN+rVV10 lattice constants. Its lowest two layers are held, as is the underside's ending of H on three dangling bonds in four and BF₃ on the fourth. The top's reconstruction and cover were chosen, and weren't tested against others. The dopant was relaxed from the lattice's sites. No other form, such as an interstitial, was searched for. For this record DFT relaxed all but the 45 held atoms of the slab's 150 (Ga₅₉B₄N₆₀H₁₈F₉), in a periodic cell of 11.01 by 11.01 Å at 120° (1.05 nm²) that is 27.5 Å high.", "dft": "Plane-wave PAW DFT in our DFT code, with a cutoff of 570 eV (around which the plane waves fade out), a 2×2 mesh of k-points shifted from Γ by 0.5 and 0.5 of a step, Gaussian smearing of 0.02 eV and a dipole correction. Structures were converged on r²SCAN+rVV10's own forces, to 0.03 eV/Å unless a doubt says otherwise, by our optimiser, in which a learned potential only chooses the next point. Each energy is then a single point with a search for lower electronic states, magnetic ones included. The values in HSE06-D3(BJ), rev-vdW-DF2, RPBE and ωB97M-V are such single points on r²SCAN+rVV10's structures, and not those methods' own minima or saddles. RPBE has no dispersion term, so can put a state that dispersion binds, as it does a large adsorbed molecule, far too high.", "search": "Each slab was relaxed by DFT from the built lattice, with no search for rebuilt forms, so a lower form may exist."}, "known_errors": ["This sort of step missed our check against measurements. Against 6 measured segregation enthalpies on Si(001) and Ge(001), r²SCAN+rVV10 was off by 0.29 eV on average (53% of their mean size), and too low in 4. On the same structures the error was 0.30 eV (53%) in HSE06-D3(BJ), 0.26 eV (47%) in rev-vdW-DF2, 0.28 eV (51%) in RPBE. Of 9 differences over 0.3 eV between those cases, r²SCAN+rVV10 had the right sign in 8, and was off by 0.39 eV (72%) on average. The references are all one laboratory's, from growth that may not have reached equilibrium, and no compound was checked.", "On our structures, mostly of non-metals, VASP's single points repeated 133 of r²SCAN+rVV10's barriers to 0.008 eV on average (1% of their mean size), and 159 reaction energies to 0.012 eV (1%). A finer k-mesh moved such values by under 0.01 eV on average (under 1%), and by 0.17 eV at most.", "Segregation energies can depend more on the k-mesh than that average, where the dopant gives a carrier. A dopant can also give its carrier to the surface's own states, and its energy then needn't have levelled off by the deep reference's layer.", "Energies are electronic ones, extrapolated to no smearing, with no zero-point, thermal or entropy terms and no spin–orbit coupling. They hold for this slab and coverage, and the slab's size wasn't varied for this case."], "values": [{"quantity": "segregation energy to the top atomic layer (a covered site)", "definition": "The neutral slab's energy with the B atom there, less that with it in the fifth atomic layer, so it's negative where the shallower site is favoured. There is one B atom to 105 Å² of the face, so neither state is the dilute bulk's. Where a layer has several such sites, the lowest counts. In a covered site the B atom starts bonded to that site's H.", "eV": {"r²SCAN+rVV10": -0.43, "HSE06-D3(BJ)": -0.51, "rev-vdW-DF2": -0.41, "RPBE": -0.51, "ωB97M-V": -0.39}, "agreement": "The slab's 4 methods with dispersion agree on the sign, and span 0.12 eV, or 28% of r²SCAN+rVV10's value. RPBE, without dispersion, has the same sign as r²SCAN+rVV10."}, {"quantity": "segregation energy to the top atomic layer (a threefold site)", "definition": "As for the value before, at this site.", "eV": {"r²SCAN+rVV10": -1.04, "HSE06-D3(BJ)": -1.08, "rev-vdW-DF2": -0.97, "RPBE": -1.1, "ωB97M-V": -1.07}, "agreement": "The slab's 4 methods with dispersion agree on the sign, and span 0.11 eV, or 11% of r²SCAN+rVV10's value. RPBE, without dispersion, has the same sign as r²SCAN+rVV10."}, {"quantity": "segregation energy to the third atomic layer", "definition": "As for the value before, at this site.", "eV": {"r²SCAN+rVV10": -0.2, "HSE06-D3(BJ)": -0.22, "rev-vdW-DF2": -0.2, "RPBE": -0.22, "ωB97M-V": -0.2}, "agreement": "The slab's 4 methods with dispersion agree on the sign, and span 0.02 eV, or 10% of r²SCAN+rVV10's value. RPBE, without dispersion, has the same sign as r²SCAN+rVV10."}], "states": {"about": "All of these are r²SCAN+rVV10's, unless a key names another method. An atom's number is its place in the cell, and a bonded neighbour is any atom within about 1.3 times the sum of the covalent radii, which at a saddle can be a mere contact. A slab's gap and edges are those of the whole thin slab at its k-points, surface states and underside included, so they aren't the material's own. Those points omit Γ, so they can overstate even the slab's gap, and serve only to compare states. The dipole is the whole cell's, and is positive where its positive end is on top.", "each": [{"state": "B in the top atomic layer (a covered site)", "formula": "Ga₅₉B₄N₆₀H₁₈F₉", "forms_relaxed_by_dft": 1, "bonded_neighbours_Å": {"B6": "H149 1.21, N17 1.62, N16 1.68, N20 1.68"}, "bader_charges_e": {"B6": 2.1}, "gap_eV": {"r²SCAN+rVV10": 3.13, "HSE06-D3(BJ)": 4.01}, "band_edges_from_the_vacuum_eV": {"r²SCAN+rVV10": {"highest_filled": -7.12, "lowest_empty": -3.99}, "HSE06-D3(BJ)": {"highest_filled": -7.64, "lowest_empty": -3.63}}, "dipole_e_Å": 0.6, "positions_Å": "B6 3.63 3.18 18.83; N16 4.47 1.81 18.33; N17 2.09 3.18 18.33; N20 4.47 4.54 18.33; H149 3.66 3.18 20.04"}, {"state": "B in the top atomic layer (a threefold site)", "formula": "Ga₅₉B₄N₆₀H₁₈F₉", "forms_relaxed_by_dft": 1, "bonded_neighbours_Å": {"B1": "N16 1.53, N23 1.53, N13 1.53"}, "bader_charges_e": {"B1": 2.25}, "gap_eV": {"r²SCAN+rVV10": 3.15, "HSE06-D3(BJ)": 4.03}, "band_edges_from_the_vacuum_eV": {"r²SCAN+rVV10": {"highest_filled": -7.23, "lowest_empty": -4.08}, "HSE06-D3(BJ)": {"highest_filled": -7.76, "lowest_empty": -3.73}}, "dipole_e_Å": 0.55, "positions_Å": "B1 3.67 0.00 18.44; N13 2.15 0.00 18.34; N16 4.43 1.32 18.34; N23 4.43 -1.32 18.34"}, {"state": "B in the third atomic layer", "formula": "Ga₅₉B₄N₆₀H₁₈F₉", "forms_relaxed_by_dft": 2, "bonded_neighbours_Å": {"B28": "N16 1.59, N42 1.65, N40 1.65, N37 1.70"}, "bader_charges_e": {"B28": 2.21}, "gap_eV": {"r²SCAN+rVV10": 3.17, "HSE06-D3(BJ)": 4.05}, "band_edges_from_the_vacuum_eV": {"r²SCAN+rVV10": {"highest_filled": -7.17, "lowest_empty": -4.0}, "HSE06-D3(BJ)": {"highest_filled": -7.69, "lowest_empty": -3.64}}, "dipole_e_Å": 0.57, "positions_Å": "N16 4.62 1.64 17.94; B28 4.60 1.62 16.34; N37 3.79 0.21 15.83; N40 6.16 1.59 15.79; N42 3.80 2.96 15.79"}, {"state": "B in the fifth atomic layer", "formula": "Ga₅₉B₄N₆₀H₁₈F₉", "forms_relaxed_by_dft": 2, "bonded_neighbours_Å": {"B54": "N42 1.64, N65 1.67, N68 1.67, N64 1.67"}, "bader_charges_e": {"B54": 2.2}, "gap_eV": {"r²SCAN+rVV10": 3.14, "HSE06-D3(BJ)": 4.02}, "band_edges_from_the_vacuum_eV": {"r²SCAN+rVV10": {"highest_filled": -7.16, "lowest_empty": -4.02}, "HSE06-D3(BJ)": {"highest_filled": -7.69, "lowest_empty": -3.66}}, "dipole_e_Å": 0.55, "positions_Å": "N42 3.66 3.18 15.43; B54 3.66 3.18 13.79; N64 4.45 1.81 13.23; N65 2.10 3.18 13.23; N68 4.45 4.54 13.23"}]}, "run_times": ["r²SCAN+rVV10 relaxation in our DFT code, with the learned potential PET-MAD choosing the steps, 6 runs (150 atoms): 193 to 368 s each on 16 vCPUs (AMD EPYC 9755, Intel Xeon 6975P-C).", "r²SCAN+rVV10 single point in our DFT code, with a search for lower electronic states, 6 runs (150 atoms): 154 to 391 s each on 16 vCPUs (AMD EPYC, Intel Xeon).", "rev-vdW-DF2 single point in our DFT code, with a search for lower electronic states, 4 runs (150 atoms): 110 to 246 s each on 16 vCPUs (AMD EPYC, Intel Xeon).", "RPBE single point in our DFT code, with a search for lower electronic states, 4 runs (150 atoms): 121 to 337 s each on 16 vCPUs (AMD EPYC, Intel Xeon).", "HSE06-D3(BJ) single point in our DFT code, with a search for lower electronic states, 4 runs (150 atoms): 1,104 to 3,086 s each on 16 vCPUs (AMD EPYC, Intel Xeon).", "a run of our DFT code that needed more memory, 4 runs (150 atoms): 1,484 to 2,099 s each on 16 vCPUs (AMD EPYC, Intel Xeon).", "ωB97M-V single point in our DFT code, with a search for lower electronic states, 4 runs (150 atoms): 1,879 to 3,233 s each on 32 vCPUs (AMD EPYC, Intel Xeon)."]}